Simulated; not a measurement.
{"formula": "Cu2HfSe3", "space_group": "C2/m", "property": "relaxed structure and formation energy", "method": {"name": "r²SCAN", "program": "dft", "known_error": "On compounds other than oxides and halides in our tests, it missed measured formation enthalpies by 0.06 eV per atom and volumes by 1.6% on average. Its competing phases and elements may have used any of our builds. Put on one zero, their energies agreed within 0.13 meV per atom in nine of ten, but about one magnetic run in fifty ended in another state."}, "notes": ["A learned potential took the relaxation's first steps, and DFT finished it. No distortion of lower symmetry was looked for, except any that an order of spins or orbitals brings, so the crystal may be unstable against one.", "The values with spin–orbit coupling rest on a further run, with no atom moved. All the others leave it out.", "The hull is built from a list of measured and predicted phases of these elements, in the same method. Most of those were relaxed by a learned potential and then loosely by DFT, which in a few left the potential's cell as it was.", "In our tests the cohesive energies of 22 transition metals missed by 0.4 eV per atom on average, and a compound carries its elements' errors in proportion.", "A label such as Cu1 counts that element's sites, in the structure's order.", "The formation energy is relative to fcc Cu, hcp Hf and trigonal Se.", "Our list of phases has no other structure of this formula, so none was compared.", "r²SCAN puts Cu's and Ag's filled d levels too high, so such a compound's gap is typically 0.6 to 1.1 eV too narrow, and can close."], "values": {"formation_energy_eV_per_atom": -0.857, "energy_above_hull_meV_per_atom": 0, "cohesive_energy_eV_per_atom": 4.48, "band_gap_eV": 0.74, "gap_is_direct": false, "least_direct_gap_eV": 0.81, "density_g_per_cm3": 7.18, "volume_Å3_per_atom": 20.9, "magnetic_order": "none", "formation_energy_with_spin_orbit_eV_per_atom": -0.855, "band_gap_with_spin_orbit_eV": 0.7, "least_direct_gap_with_spin_orbit_eV": 0.81, "dimensions_of_bonding": 3, "is_polar": false, "nearest_neighbours_Å": {"Cu–Se": 2.4, "Hf–Se": 2.55}, "neighbours": {"Cu1": "4 Se (2 at 2.41, 1 at 2.45 and 1 at 2.49 Å), 1 Cu at 2.62 Å and 2 Hf at 2.92 Å [CuSe₄ tetrahedron, angles 103 to 116°]", "Cu2": "4 Se (1 at 2.40, 1 at 2.41 and 2 at 2.62 Å), 2 Cu at 2.55 Å and 1 Hf at 2.81 Å [CuSe₄ tetrahedron, angles 95 to 119°]", "Hf": "6 Se at 2.55 to 2.87 Å and 3 Cu (1 at 2.81 and 2 at 2.92 Å) [HfSe₆ octahedron, uneven bonds, angles 77 to 103°]", "Se1": "2 Cu at 2.45 and 2.49 Å and 2 Hf at 2.63 Å", "Se2": "3 Cu (1 at 2.40 and 2 at 2.62 Å) and 3 Hf (2 at 2.84 and 1 at 2.87 Å)", "Se3": "3 Cu at 2.41 Å and 1 Hf at 2.55 Å"}, "shortest_distances_of_other_pairs_Å": {"Hf–Hf": 3.85}, "lowest_mixture_of_other_formulas": [{"formula": "HfSe2", "space_group": "P-3m1", "share_of_atoms": 0.5, "formation_energy_eV_per_atom": -1.554, "structure_is_from": "the Materials Project"}, {"formula": "Cu3Se2", "space_group": "P-42_1m", "share_of_atoms": 0.417, "formation_energy_eV_per_atom": -0.191, "structure_is_from": "the Materials Project"}, {"formula": "Cu", "share_of_atoms": 0.083}], "energy_above_that_mixture_meV_per_atom": 0}, "structure": {"cell": {"a": 19.151, "b": 3.855, "c": 6.842, "beta": 96.83}, "sites": [["Cu", "4i", 0.045, 0, 0.1596], ["Cu", "4i", 0.2906, 0, 0.5587], ["Hf", "4i", 0.3524, 0, 0.9525], ["Se", "4i", 0.0848, 0, 0.8328], ["Se", "4i", 0.2459, 0, 0.2153], ["Se", "4i", 0.4161, 0, 0.6451]], "relaxed_in": "r²SCAN", "before_relaxation": {"source": "a calculated one, made by putting other elements into a structure from the Materials Project or the Crystallography Open Database and relaxing it with the learned potential PET-OMat", "space_group": "C2/m", "cell": {"a": 19.217, "b": 3.869, "c": 6.902, "beta": 96.82}, "sites": [["Cu", "4i", 0.0458, 0, 0.161], ["Cu", "4i", 0.2913, 0, 0.5567], ["Hf", "4i", 0.352, 0, 0.9478], ["Se", "4i", 0.0854, 0, 0.8362], ["Se", "4i", 0.2467, 0, 0.213], ["Se", "4i", 0.4167, 0, 0.6421]]}}, "notes_on_the_results": {"notes": ["Through its 4 Se, Cu1 shares edges with 1 Cu and 2 Hf, and corners with 4 Cu (Cu–Se–Cu 106 to 112°) and 2 Hf. Through its 4 Se, Cu2 shares a face with 1 Hf, edges with 2 Cu, and corners with 4 Cu (Cu–Se–Cu 95 to 112°) and 7 Hf. Through its 6 Se, Hf shares a face with 1 Cu, edges with 2 Cu and 4 Hf, and corners with 9 Cu.", "The relaxed crystal is itself among the listed phases, one built by analogy with a form of Cu₂HfTe₃.", "No moments survive from a start with parallel spins.", "The band gap is indirect, from Γ to the zone-boundary point k = (0, 0, 0.5). The least direct gap lies at the zone-boundary point k = (0, 0, 0.5). Here k is in the reciprocal axes of the conventional cell."]}, "run_times": {"relaxation_and_ground_state": ["r²SCAN single point, 3 runs (12 atoms): from 11 s (60 k-points) to 23 s (160 k-points) on 4 vCPUs (AMD EPYC), summing to 52 s.", "r²SCAN relaxation (12 atoms, 100 k-points, 6 steps): 13 s on 16 vCPUs (AMD EPYC).", "r²SCAN single point with band energies, 2 runs (12 atoms, 135 k-points): 10 s (bands at 25 k-points) and 17 s (bands at 138 k-points) on 16 vCPUs (AMD EPYC).", "r²SCAN+SOC single point with band energies (12 atoms, 60 k-points, bands at 10 k-points): 20 s on 16 vCPUs (AMD EPYC).", "Together these used 19 vCPU-minutes."]}}